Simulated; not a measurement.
{"formula": "Zn2TeSe", "space_group": "I-42d", "property": "Pockels effect", "method": {"name": "r²SCAN perturbation theory for χ⁽²⁾, the Raman tensors and the Born charges, and r²SCAN+rVV10 finite displacements for the vibrations at Γ, in a clamped cell at 0 K and at low optical frequency", "program": "The DFT code, with our own scripts for combining those by Veithen, Gonze and Ghosez's formula", "known_error": "In our tests on ten bulk crystals with gaps over 1.5 eV in r²SCAN, a main entry was typically 16% from the measured one and 0.6 to 1.3 times it, but three or four times off against films of AlN and GaN, and other entries were rougher."}, "notes": ["r is in Voigt's notation, with x, y and z along a, b and c. Symmetry gives the entries that aren't listed, and all change sign in the inverted crystal.", "Each largest value is over all polarisations of the light and directions of the field. The field's sense, which isn't given, is the one that makes r positive, and its parts' signs follow that.", "A field E changes the refractive index n by −n³rE/2.", "The values leave out spin–orbit coupling.", "The remaining notes are on the crystal's structure and ground state.", "The gap in r²SCAN+rVV10 is typically 20 to 30% too narrow, by our tests.", "With spin–orbit coupling a gap in r²SCAN+rVV10 is usually too narrow, so it needn't be nearer the real one than the gap without."], "caution": "The crystal's structure or ground state is in some doubt; see the notes after the results.", "structure": {"cell": {"a": 5.861, "c": 11.712}, "sites": [["Zn", "8d", 0.274, 0.25, 0.125], ["Te", "4a", 0, 0, 0], ["Se", "4b", 0, 0, 0.5]], "relaxed_in": "r²SCAN+rVV10", "starting_structure": "a calculated one from the Alexandria database"}, "values": {"largest_r_pm_per_V": 3.34, "largest_n3r_pm_per_V": 64.4, "largest_n3r_over_the_permittivity_along_the_field_pm_per_V": 6.45, "of_the_largest_r": {"light_polarised": "at θ = 55° from z and φ = 45° from x", "field": "at θ = 55° from z and φ = 45° from x", "electrons_part_pm_per_V": 3.17, "ions_part_pm_per_V": 0.18, "clamped_permittivity_along_the_field": 9.98, "vibrations_that_give_most": [{"frequency_cm-1": 215, "part_pm_per_V": 0.11, "kinetic_energy": "59% on Se and 38% on Zn"}, {"frequency_cm-1": 184, "part_pm_per_V": -0.07, "kinetic_energy": "53% on Zn and 46% on Te"}, {"frequency_cm-1": 209, "part_pm_per_V": 0.06, "kinetic_energy": "54% on Se and 45% on Zn"}]}, "r_pm_per_V": {"r63": 2.9, "r41": 2.89}, "electrons_parts_pm_per_V": {"r63": 2.75, "r41": 2.74}, "ions_parts_pm_per_V": {"r63": 0.15, "r41": 0.16}, "refractive_indices_for_light_polarised": {"across c": 2.678, "along c": 2.686}}, "ground_state": {"method": "r²SCAN+rVV10", "program": "dft", "energy_above_hull_meV_per_atom": 14, "magnetic_order": "none"}, "notes_on_the_results": {"notes": ["The electrons' response keeps r²SCAN's own gap, which is about 1.8 eV on its k-mesh, though a mesh can miss the band edges. The cell is clamped, as above its acoustic resonances, so the part that a piezoelectric strain adds is left out.", "The product n³r is largest for about the same light and field as r.", "The ratio of n³r to the clamped permittivity along the field is largest for about the same light and field as r.", "The remaining notes are on the crystal's structure and ground state.", "Learned potentials relaxed some other structures of this formula and put them higher, and DFT didn't calculate them, so one may still be lower."]}, "run_times": {"this_property": ["r²SCAN DFPT Raman tensors and χ⁽²⁾ with their ground state (8 atoms, 4×4×4 k-mesh, 9×9×9 k-mesh for the density and further k-points of its own for the field's response): 4.6 min on 16 vCPUs (AMD EPYC).", "r²SCAN+rVV10 finite-difference Γ-point phonons with their ground state (8 atoms, 75 k-points): 35 s on 16 vCPUs (Intel Xeon).", "r²SCAN DFPT permittivity and Born charges with their ground state (8 atoms, 75 k-points, 7×7×7 k-mesh for the density and further k-points of its own for the field's response): 4.2 min on 4 vCPUs (Intel Xeon).", "Together these used 99 vCPU-minutes."]}}